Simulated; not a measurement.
{"formula": "PdAg3", "space_group": "Pm-3m", "property": "orbital make-up of the electronic states", "method": {"name": "r²SCAN, with Löwdin's projections of the states", "program": "our DFT code", "known_error": "In our tests on 61 crystals, our DFT code and VASP agreed within 0.05 eV on a centre and 1 point on a share nine times in ten, but another choice of orbitals often changes a share by 10 to 60% of itself, and typically moves a centre by 0.1 eV, or by 0.3 for an early metal's d and 0.7 for a metal's p."}, "notes": ["Our DFT code projects the states on free atoms' orbitals, made orthogonal by Löwdin's method, and our own script averages over energy, so counts and shares are approximate.", "A shell's centre is the mean energy of the middle 80% of its filled states, over all its element's atoms, and its marks are the means around their 10% and 90% points. Its count includes its share of the bonds, so a formally empty shell has one too.", "Energies are from the Fermi level, and states are counted down to −12 eV. A shell may have gaps between its marks, so its centre is a mean and needn't be a level. Weight in a distant band can pull a mark far out, and the centre too.", "Densities of states are of both spins, and are converged to about 5%, except beside narrow peaks and in dips. Those at the Fermi level are averaged over about 0.1 eV, so beside a steep edge they take in its tail."], "caution": "Some of these results are doubtful; see the notes after them.", "structure": {"cell": {"a": 4.049}, "sites": [["Pd", "1a", 0, 0, 0], ["Ag", "3c", 0, 0.5, 0.5]], "relaxed_in": "r²SCAN", "starting_structure": "a calculated one from the Alexandria database"}, "values": {"filled_shells": {"Pd 4d": {"electrons_per_atom": 9.6, "centre_eV": -1.99, "lower_mark_eV": -4.5, "upper_mark_eV": -1.1}, "Ag 4d": {"electrons_per_atom": 9.9, "centre_eV": -4.47, "lower_mark_eV": -5.8, "upper_mark_eV": -2.8}}, "states_at_the_fermi_level_per_eV_per_atom": 0.29, "mean_states_per_eV_per_atom_in_ranges_from_the_fermi_level": {"−1.5 to 0 eV": 0.7, "−0.3 to 0 eV": 0.3, "0 to 0.3 eV": 0.28, "0 to 1.5 eV": 0.23}, "shares_at_the_fermi_level_percent": {"Pd 4d": 16, "Ag 4d": 15, "the rest": 69}, "states_at_the_fermi_level_per_eV_per_atom_of_its_element": {"Pd 4d": 0.18, "Ag 4d": 0.056}}, "ground_state": {"method": "r²SCAN", "program": "our DFT code", "energy_above_hull_meV_per_atom": 0, "magnetic_order": "none"}, "notes_on_the_results": {"notes": ["Within 1.5 eV of the Fermi level the density of states, per eV and atom and averaged over about 0.1 eV, is highest (2.56) at the lower end of that range. Within 1.5 eV of the Fermi level it is lowest (0.17) at +0.75 eV.", "The rest of the states lies in shells that aren't named, such as most elements' outer s, or in no orbital, as between the atoms. At the Fermi level it is so large that the named shells are a poor description. Most metals' empty p shells aren't projected on, so their neighbours' counts and shares take in part of that weight."]}, "run_times": {"this_property": ["Our DFT code, r²SCAN single point with density of states (4 atoms, 9×9×9 k-mesh, 16×16×16 k-mesh for the density of states): 10 s on 4 vCPUs (AMD EPYC)."]}}